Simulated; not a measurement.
{"formula": "Dy3CuSiS7", "space_group": "P6_3", "property": "dielectric response", "method": {"name": "r²SCAN perturbation theory, at 0 K", "program": "our DFT code", "known_error": "In our tests against measurements, in r²SCAN, electronic permittivities over 5, in transition metals' compounds, were typically 16% too high (12 crystals), and static ones under 20 in those compounds were 13% off (10, mostly measured at room temperature), but no tested crystal had 4f in the core without being an oxide."}, "notes": ["Our six compounds of Cu had electronic permittivities 15 to 38% too high.", "The indices and the reflectance, at normal incidence, hold well below the gap and above the vibrations, and the polarisability is by Clausius and Mossotti's relation. A single permittivity is a mean over directions, and the single index and the reflectance follow from the mean electronic permittivity. The principal indices are listed lowest first, and the birefringence is their spread.", "Tensors have x along a and y in the plane of a and b, and a Born tensor is that of the atom at its site's listed position, with a row for each direction of the field. An element's sites are numbered in the structure's order.", "The listed frequencies are harmonic, at Γ and transverse, with each degenerate set given once. Stability away from Γ wasn't calculated.", "The static permittivity is for a cell that keeps its shape, so it leaves out any part from a piezoelectric strain.", "The remaining notes are on the crystal's structure and ground state.", "Dy is calculated as trivalent, with its 4f electrons held in the core, so their moment and levels are left out. Its PAW file is pslibrary's, regenerated with an added f projector that was set by agreement with VASP.", "r²SCAN puts Cu's and Ag's filled d levels too high, so such a compound's gap is typically 0.6 to 1.1 eV too narrow, and can close."], "structure": {"cell": {"a": 9.862, "c": 5.689}, "sites": [["Dy", "6c", 0.1291, 0.3574, 0], ["Cu", "2a", 0, 0, 0.4563], ["Si", "2b", "1/3", "2/3", 0.5892], ["S", "2b", "1/3", "2/3", 0.2201], ["S", "6c", 0.0943, 0.257, 0.4721], ["S", "6c", 0.1067, 0.5833, 0.7378]], "relaxed_in": "r²SCAN", "starting_structure": "a calculated one from the Materials Project"}, "values": {"static_permittivity": 15.2, "electronic_permittivity": 6.9, "ionic_permittivity": 8.28, "refractive_index": 2.63, "principal_refractive_indices": [2.586, 2.647, 2.647], "birefringence": 0.06, "reflectance_below_the_gap": 0.201, "electronic_polarisability_Å3_per_formula_unit": 37.9, "static_permittivity_tensor": [[14.4, 0, 0], [0, 14.4, 0], [0, 0, 16.7]], "electronic_permittivity_tensor": [[7.01, 0, 0], [0, 7.01, 0], [0, 0, 6.69]], "born_charges_e": [{"site": "Dy", "mean": 3.99, "tensor": [[3.37, -0.19, -0.31], [-0.09, 4.85, -0.51], [-0.21, -0.09, 3.74]]}, {"site": "Cu", "mean": 0.27, "tensor": [[0.15, -0.02, 0], [0.02, 0.15, 0], [0, 0, 0.51]]}, {"site": "Si", "mean": 2.94, "tensor": [[2.74, 0.21, 0], [-0.21, 2.74, 0], [0, 0, 3.33]]}, {"site": "S1", "mean": -2.11, "tensor": [[-1.87, -0.06, 0], [0.06, -1.87, 0], [0, 0, -2.59]]}, {"site": "S2", "mean": -2.25, "tensor": [[-2.71, -0.15, -0.08], [-0.26, -1.53, 0.16], [0.02, 0.15, -2.51]]}, {"site": "S3", "mean": -2.11, "tensor": [[-2.52, 0.16, -0.01], [0.25, -2.14, 0.21], [-0.14, 0.16, -1.65]]}], "infrared_active_frequencies_cm-1": [49, 72, 77, 104, 130, 138, 140, 153, 172, 176, 202, 221, 233, 244, 259, 295, 306, 328, 340, 402, 503, 556], "permittivity_that_each_adds": [0.4, 0.48, 0.07, 0.14, 0.75, 1.84, 0.47, 0.0, 1.67, 0.25, 0.04, 0.03, 0.27, 0.02, 1.29, 0.09, 0.02, 0.03, 0.0, 0.0, 0.27, 0.13], "other_optical_frequencies_cm-1": [77, 86, 86, 87, 101, 105, 118, 125, 157, 178, 187, 213, 224, 231, 252, 265, 270, 296, 308, 314, 336, 401, 522, 561], "highest_polar_longitudinal_frequency_cm-1": 574}, "ground_state": {"method": "r²SCAN", "program": "our DFT code", "energy_above_hull_meV_per_atom": 0, "magnetic_order_without_4f_moments": "none"}, "notes_on_the_results": {"notes": ["Of the 8.28 that the ions add to the mean permittivity, 1.84 comes from the vibration at 138 cm⁻¹ (kinetic energy 58% S, 20% Si and 20% Dy), 1.67 from that at 172 cm⁻¹ (66% S and 25% Dy) and 1.29 from that at 259 cm⁻¹ (84% S). The lowest vibration that adds 0.1 or more is at 49 cm⁻¹ (81% Dy and 13% S), and adds 0.40. The polar vibrations' mean frequency, weighted by what each adds and taken over inverse squares, is 123 cm⁻¹.", "The lowest optical vibration's kinetic energy is 81% Dy and 13% S, and the highest one's 62% Si and 38% S."]}, "run_times": {"this_property": ["Our DFT code, r²SCAN DFPT Γ-point phonons, permittivity and Born charges with their ground state (24 atoms, 45 k-points, 288-point k-mesh for the field's response in a reduced basis): 28 min on 16 vCPUs (Intel Xeon)."]}}